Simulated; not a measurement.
{"formula": "CuIrAsO6", "space_group": "P-31c", "property": "band gap", "method": {"name": "HSE06, without phonons or spin–orbit coupling", "program": "dft", "known_error": "In our tests on 44 magnetic insulators of 3d metals, HSE06 missed the measured gap, mostly an edge of absorption, by 0.7 eV on average, and was usually too wide."}, "notes": ["The least direct gap is taken within one spin.", "HSE06's band edges were sought on its k-mesh, at points where the ground state's bands lie at or near their edges, and where its own levels pointed to a narrower gap. So a place that symmetry doesn't fix is usually taken from those bands, and is only rough.", "HSE06 with spin–orbit coupling isn't set up here for magnets.", "Spin–orbit coupling, which is left out, may change this gap.", "An atomic sphere holds only a third to three quarters of a 4d or 5d ion's spin.", "Coordinates of k are in the reciprocal axes of the conventional cell.", "The remaining notes are on the crystal's structure and ground state.", "r²SCAN binds monovalent Cu in oxides too weakly against divalent Cu and the metal, by about 0.1 eV for each Cu atom in our test against measurement. So it makes Cu₂O unstable against CuO and Cu, though the real one is stable.", "Without a U, r²SCAN can turn an insulating oxide or halide with moments into a metal.", "The magnetic orders were compared without spin–orbit coupling, which is strong on Ir, and can change which is lowest.", "r²SCAN can give a metal moments that are too large, or that the real one lacks, and can choose the wrong order."], "caution": "Some of these results are doubtful; see the notes after them.", "values": {"band_gap_eV": 0.41, "gap_type": "indirect", "valence_top_at": "near k = (0.57, −0.29, 0.09)", "conduction_bottom_at": "Γ", "least_direct_gap_eV": 0.72, "least_direct_gap_at": "near k = (0.54, −0.27, 0.05)", "band_gap_with_spin_orbit_eV": null, "sizes_of_the_largest_moments_within_atomic_spheres_μB": {"Cu": 0.84, "Ir": 0.83, "O": 0.19}}, "structure": {"cell": {"a": 4.966, "c": 8.647}, "sites": [["Cu", "2b", 0, 0, 0], ["Ir", "2c", "1/3", "2/3", 0.25], ["As", "2d", "2/3", "1/3", 0.25], ["O", "12i", 0.0164, 0.3613, 0.6328]], "relaxed_in": "r²SCAN", "starting_structure": "a calculated one from the Alexandria database"}, "ground_state": {"method": "r²SCAN", "program": "dft", "energy_above_hull_meV_per_atom": 84, "band_gap_eV": 0.0, "band_gap_with_spin_orbit_eV": 0.0, "magnetic_order": "ferromagnetic"}, "notes_on_the_results": {"notes": ["Both edges belong to the minority spin.", "HSE06's state is the lower of two that were found with the d or f orbitals filled differently, by 47 meV per atom.", "HSE06 can hold up moments and open a false gap in a compound of a 4d or 5d metal that is really a metal, as many ruthenates and molybdates are.", "The remaining notes are on the crystal's structure and ground state.", "The Cu and Ir ions lie on a symmetry axis and, by a rough count from the net moment, may have their d level partly filled, and no run started from a Jahn–Teller distortion that alternates from ion to ion. So r²SCAN could have missed a gap that needs such a distortion, or an order of the orbitals or charges.", "Spin–orbit coupling takes the ground state's density of states at the Fermi level from 0.30 to 0.41 per eV per atom."]}, "run_times": {"this_property": ["HSE06 single point with band energies, 4 runs (18 atoms, 96 k-points, spin-polarised): from 13 min (bands at 10 k-points) to 21 min (bands at 15 k-points) on 16 vCPUs (AMD EPYC), summing to 62 min.", "PBEsol+U single point, 7 runs (18 atoms, 18 k-points, spin-polarised): 9 to 61 s each on 4 vCPUs (AMD EPYC), summing to 3.4 min.", "PBEsol+U search for the lowest filling of the orbitals (18 atoms, 18 k-points, spin-polarised, light settings): 4.8 min on 4 vCPUs (AMD EPYC).", "PBEsol+U single point, 2 runs (18 atoms, 18 k-points, spin-polarised): 10 to 16 s each on 4 vCPUs (AMD EPYC).", "Together these used 17 vCPU-hours."]}}